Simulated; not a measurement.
{"formula": "CsNiCl3", "space_group": "P6_3/mmc", "property": "relaxed structure and formation energy", "method": {"name": "r²SCAN+U+rVV10 (U = 2.4 eV on Ni)", "program": "dft", "known_error": "On oxides and halides with a U in our tests, it missed measured formation enthalpies by 0.03 eV per atom and volumes by 2% on average. Its competing phases and elements may have used one too. Put on one zero, their energies agreed within 0.13 meV per atom in nine of ten, but about one magnetic run in fifty ended in another state."}, "notes": ["A learned potential took the relaxation's first steps, and DFT finished it. No distortion of lower symmetry was looked for, except any that an order of spins or orbitals brings, so the crystal may be unstable against one.", "The hull is built from a list of measured and predicted phases of these elements, in the same method. Most of those were relaxed by a learned potential and then loosely by DFT, which in a few left the potential's cell as it was.", "The energies of the metals with a U, and of O₂, F₂ and Cl₂, each have a shift that is fitted to measured formation enthalpies.", "The formation energy is relative to bcc Cs, Ni's fitted energy and Cl₂'s fitted energy.", "Its gap is called direct or indirect in the zone of the magnetic cell, which is twice as large as the crystal's primitive cell and folds its bands.", "In our tests on five chlorides and bromides, the gap in r²SCAN with a U was up to 1.5 eV too narrow.", "r²SCAN+U+rVV10 can choose the wrong magnetic order, or give one to a crystal that really has none."], "values": {"formation_energy_eV_per_atom": -1.611, "energy_above_hull_meV_per_atom": 0, "band_gap_eV": 3.41, "gap_is_direct": true, "least_direct_gap_eV": 3.41, "density_g_per_cm3": 3.82, "volume_Å3_per_atom": 25.92, "magnetic_order": "antiferromagnetic", "kind_of_order_is_decided_in_this_method": true, "net_moment_μB_per_formula_unit": 0.0, "dimensions_of_bonding": 3, "is_polar": false, "nearest_neighbours_Å": {"Ni–Cl": 2.42, "Cs–Cl": 3.56}, "neighbours": {"Cs": "12 Cl (6 at 3.56 and 6 at 3.68 Å) [CsCl₁₂ anticuboctahedron]", "Ni": "6 Cl at 2.42 Å [NiCl₆ octahedron, angles 86 to 94°]", "Cl": "2 Ni at 2.42 Å (75° apart) and 4 Cs (2 at 3.56 and 2 at 3.68 Å)"}, "shortest_distances_of_other_pairs_Å": {"Ni–Ni": 2.96}, "lowest_mixture_of_other_formulas": [{"formula": "Cs2NiCl4", "space_group": "I4/mmm", "share_of_atoms": 0.6, "formation_energy_eV_per_atom": -1.772, "structure_is_by_analogy": true}, {"formula": "CsNi4Cl9", "space_group": "I4_1/a", "share_of_atoms": 0.4, "formation_energy_eV_per_atom": -1.23, "structure_is_by_analogy": true}], "energy_above_that_mixture_meV_per_atom": -56}, "measured": ["Measured at 100 K: a = 7.118 Å and c = 5.909 Å (Raw et al., Journal of Solid State Chemistry, 2012; COD 1562945). The relaxed volume is the same. In the measured cell, the relaxed fractional coordinates put every atom within 0.01 Å of its measured place.", "The measured magnetic order is antiferromagnetic, at 2 K (quoted by Kenzelmann et al., arXiv:cond-mat/0112152, 2001).", "The measured ordered moment of its Ni atoms is 1.05 μB, extrapolated to 0 K (quoted by Kenzelmann et al., arXiv:cond-mat/0112152, 2001).", "The measured Néel temperature is 4.84 K (quoted by Kenzelmann et al., arXiv:cond-mat/0112152, 2001).", "The measured bulk modulus is 22 ± 4 GPa, at 295 K, from the elastic constants (Mountfield and Rayne, Le Journal de Physique Colloques, 1981).", "The measured melting point is 1031 K, by differential thermal analysis (Iberson et al., Journal of Physical Chemistry, 1962).", "The measured refractive index is 1.812, for light polarised along c, on a powder (Swanson et al., NBS Monograph 25, Section 6, 1968).", "The measured refractive index is 1.711, for light polarised in the basal plane, on a powder (Swanson et al., NBS Monograph 25, Section 6, 1968).", "The measured elastic constants are C₁₁ = 35.8 GPa, C₁₃ = 10 ± 2 GPa, C₃₃ = 62.5 GPa, C₄₄ = 6 ± 1 GPa and C₆₆ = 11.2 GPa, at 295 K, by a phase comparison method (Mountfield and Rayne, Le Journal de Physique Colloques, 1981). In a magnet, the spins and their domains can soften a measured modulus.", "Another published value of the elastic constant C₃₃ is 56.2 GPa, at room temperature, by Brillouin scattering (Hashim, thesis, 1995). In a magnet, the spins and their domains can soften a measured modulus.", "A real order can be non-collinear, or repeat over a longer distance than any of the few arrangements that are calculated.", "An ordered moment that is measured by neutrons includes the orbital part, and in an antiferromagnet is lowered by zero-point fluctuations of the spins, while a calculated one is the spin within a sphere.", "Measured: optical gap 3.51 eV (powder, diffuse reflectance).", "Measured: volume 25.93 Å³/atom (100 K, diffraction)."], "structure": {"cell": {"a": 7.114, "c": 5.914}, "sites": [["Cs", "2c", "1/3", "2/3", 0.25], ["Ni", "2a", 0, 0, 0], ["Cl", "6h", 0.845, 0.69, 0.25]], "relaxed_in": "r²SCAN+U+rVV10 (U = 2.4 eV on Ni)", "before_relaxation": {"source": "a measured one from the Crystallography Open Database", "space_group": "P6_3/mmc", "cell": {"a": 7.118, "c": 5.909}, "sites": [["Cs", "2c", "1/3", "2/3", 0.25], ["Ni", "2a", 0, 0, 0], ["Cl", "6h", 0.8457, 0.6914, 0.25]]}}, "notes_on_the_results": {"notes": ["Through its 6 Cl, Ni shares faces with 2 Ni. That count leaves out Cs.", "Another structure of this formula, one built by analogy with a form of CsMnCl₃, in space group R-3m, lies 19 meV per atom above the crystal.", "The relaxed crystal is itself among the listed phases, one from the Materials Project, and the Materials Project or the COD lists a sample in its space group.", "Occupations of the d shells' natural orbitals, out of 1 for each spin, with U = 2.4 eV on Ni: Ni, majority 1.00 × 5 and minority 1.00 × 3, 0.17 × 2."]}, "run_times": {"relaxation_and_ground_state": ["r²SCAN+U+rVV10 single point, 7 runs: from 5 s (10 atoms, 4×4×4 k-mesh, light settings) to 14 s (10 atoms, 252 k-points, spin-polarised) on 4 vCPUs (AMD EPYC), summing to 75 s.", "r²SCAN+U+rVV10 single point, 4 runs (20 atoms, spin-polarised): from 8 s (32 k-points, light settings) to 13 s (126 k-points) on 16 vCPUs (AMD EPYC), summing to 41 s.", "r²SCAN+U+rVV10 relaxation (10 atoms, 4×4×4 k-mesh, spin-polarised, 5 steps): 8 s on 16 vCPUs (AMD EPYC).", "r²SCAN+U+rVV10 single point with band energies, 2 runs (20 atoms, 126 k-points, spin-polarised): 25 s (bands at 28 k-points) and 32 s (bands at 58 k-points) on 16 vCPUs (AMD EPYC).", "Together these used 33 vCPU-minutes."]}}